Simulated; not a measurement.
{"formula": "Rb3Bi3SnS8", "space_group": "R-3m", "property": "Bader charges", "method": {"name": "r²SCAN+rVV10, with Bader's analysis of the density", "program": "our DFT code", "known_error": "In our tests on over 100 crystals, our DFT code's and VASP's mean charges of an element differed by 0.01 e in the median, and by about 0.3 e at most, in perchlorates, where our DFT code's match a calculation with all the electrons."}, "notes": ["Sites are numbered by element in the order of the structure's list, and are given only where an element's atoms differ by 0.05 e or more.", "A Bader charge is not an oxidation state: in a salt it's usually smaller, and in an alloy it also counts how the atoms share the space.", "Our own script averages the atoms' charges, and gives any maximum of the density on a bond between two like atoms of a non-metal or metalloid to those atoms.", "The values leave out spin–orbit coupling."], "caution": "The crystal's structure or ground state is in some doubt; see the notes after the results.", "structure": {"cell": {"a": 8.053, "c": 23.528}, "sites": [["Rb", "9d", 0.5, 0, 0.5], ["Bi", "9e", 0.5, 0, 0], ["Sn", "3a", 0, 0, 0], ["S", "6c", 0, 0, 0.2656], ["S", "18h", 0.1533, 0.8467, 0.063]], "relaxed_in": "r²SCAN+rVV10", "starting_structure": "a calculated one from the Alexandria database"}, "values": {"mean_charges_e": {"Rb": 0.81, "Bi": 1.38, "Sn": 1.7, "S": -1.04}, "charges_of_unlike_sites_e": {"S1": -1.08, "S2": -1.02}, "mean_basin_volumes_Å3": {"Rb": 27.9, "Bi": 22.3, "Sn": 15.0, "S": 31.7}}, "ground_state": {"method": "r²SCAN+rVV10", "program": "our DFT code", "energy_above_hull_meV_per_atom": 16, "magnetic_order": "none"}, "notes_on_the_results": {"notes": ["The basins leave out 5% of the cell, where the density is under 0.001 electrons per bohr³.", "The remaining notes are on the crystal's structure and ground state.", "Spin–orbit coupling narrows the gap in r²SCAN+rVV10 little, if at all. In our tests on such compounds of Pb, Bi or Po, that gap was typically 20 to 30% narrower than HSE06's, which may itself be too wide."]}, "run_times": {"this_property": ["Our DFT code, r²SCAN+rVV10 single point with Bader charges (15 atoms, 108 k-points): 38 s on 4 vCPUs (Intel Xeon)."]}}